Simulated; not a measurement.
{"formula": "SiTe3", "space_group": "Pnma", "property": "point defect", "of": {"defect": "Te vacancy", "site_is_one_of": [["Te", "4c", 0.1206, 0.25, 0.4176], ["Te", "8d", 0.1395, 0.0719, 0.9069]]}, "method": {"name": "r²SCAN+rVV10 supercell at one k-point, searched from several starting structures in PBEsol, corrected for its size, and set against HSE06's band edges", "program": "VASP 6.6.1, with our DFT code for the band edges and the permittivity, and pydefect 0.10.1 for the correction", "known_error": "Seven anion vacancies' levels were 0.6 eV from measured ones on average; formation energies were 0.5 eV off for Schottky and Frenkel pairs, nearly all in halides, and a like calculation of neutral oxygen vacancies was 0.8 eV off; those tests had no host whose gap r²SCAN closes."}, "notes": ["Charges from +2 to −2 were calculated, in a supercell of 48 atoms whose images lie 9.8 Å apart. There, at one mean-value k-point, away from Γ, VASP relaxed ten defect structures with PBEsol, and then, with r²SCAN+rVV10, the best at each charge that the defect held. A relaxation stops, often at its first step in the second functional, once it is predicted to gain under 4 meV more in the first or 8 meV in the second, and that gain is counted. One that runs out of steps may have up to 50 meV left. The size correction (after Kumagai and Oba) uses a static permittivity of 9.7 to 11.4 by axis, from our DFT code's perturbation theory with r²SCAN. That functional gives this crystal next to no gap, so the permittivity is a rough one, from a coarse k-mesh that avoids the points of high symmetry, and with the response to a field in HSE06."], "caution": "Some of these results are doubtful; see the notes after them.", "values": {"stable_charges": null, "transition_levels": null, "formation_energy_with_fermi_level_at_valence_band_top_eV": null, "formation_energy_with_fermi_level_in_mid_gap_eV": null}, "structure": {"cell": {"a": 6.456, "b": 11.274, "c": 7.327}, "sites": [["Si", "4c", 0.0143, 0.25, 0.0864], ["Te", "4c", 0.1206, 0.25, 0.4176], ["Te", "8d", 0.1395, 0.0719, 0.9069]], "relaxed_in": "r²SCAN+rVV10", "starting_structure": "a calculated one from the Alexandria database"}, "ground_state": {"method": "r²SCAN+rVV10", "program": "our DFT code", "energy_above_hull_meV_per_atom": 73, "magnetic_order": "none"}, "notes_on_the_results": {"notes": ["The band edges are HSE06's, by our DFT code, 0.3 eV apart. Aligned by the mean electrostatic potential, HSE06's valence-band top lies 0.26 eV below r²SCAN+rVV10's, and its conduction-band bottom 0.16 eV above r²SCAN+rVV10's, whose bands overlap by 0.09 eV with the supercell's settings. Since its bands meet or nearly do, r²SCAN+rVV10's edges needn't be the same states as HSE06's, so whatever rests on them is rough. Spin–orbit coupling is left out, and may narrow that gap by up to a few tenths of an eV. Unless it is said below, a deep level stays put while those edges move, so its depth changes by that edge's shift.", "The defect's levels aren't settled, since at a charge of +2, 0 and −2 the whole cell rearranged. Started from the same rearrangement, the perfect supercell falls by 0.27 eV in PBEsol, so at the search's rough settings the crystal itself isn't stable.", "These further numbers aren't settled. States at a charge of 0 and −2 aren't counted, since the whole cell rearranged. If they are counted, then by r²SCAN+rVV10's own states, at 0 and −2, the charge is 0 throughout the gap, and the uncounted state at a charge of −2 misses being stable by 0.12 eV. A rearranged cell's energy may include the 0.27 eV that the perfect supercell gains too. The formation energy in mid-gap is then 1.03 eV, under the conditions of growth that favour the defect most.", "The remaining notes are on the crystal's structure and ground state.", "The ground state's bands, in r²SCAN+rVV10, touch or overlap only slightly, and that functional can close a real gap."]}, "run_times": {"this_property": ["Our DFT code, r²SCAN single point, 2 runs (16 atoms): 6 s (18 k-points) and 24 s (90 k-points) on 4 vCPUs (AMD EPYC).", "Our DFT code, r²SCAN single point with band energies, 2 runs (16 atoms, 48 k-points): 13 s (bands at 17 k-points) and 15 s (bands at 70 k-points) on 16 vCPUs (AMD EPYC).", "Our DFT code, r²SCAN single point with band energies, 2 runs (16 atoms): 21 s (48 k-points, bands at 8 k-points) and 21 s (54 k-points, bands at 4 k-points) on 4 vCPUs (AMD EPYC).", "Our DFT code, HSE06 single point with band energies, 3 runs (16 atoms, 32 k-points): from 2.7 min (bands at 3 k-points) to 5.6 min (bands at 10 k-points) on 32 vCPUs (AMD EPYC), summing to 13 min.", "Our DFT code, r²SCAN DFPT permittivity and Born charges with their ground state (16 atoms, 18 k-points): 4.6 min on 16 vCPUs (AMD EPYC).", "Our DFT code, HSE06 DFPT permittivity and Born charges with their ground state (16 atoms, 18 k-points): 46 min on 32 vCPUs (AMD EPYC).", "Our DFT code, r²SCAN DFPT Γ-point phonons with their ground state (16 atoms, 18 k-points): 22 min on 16 vCPUs (AMD EPYC).", "pydefect, finite-size charge corrections, 7 runs: 2 s each on 4 vCPUs (Intel Xeon), summing to 14 s.", "Its runs, timed or not, include those on the perfect crystal, and any on an element, but not those behind its hull of competing phases."]}}